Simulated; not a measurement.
{"defect": "interstitial O", "place": "6.7 Å from the electrode's outer plane at interface 1, in the monoclinic HfO₂", "stack": "monoclinic HfO₂(010) between TiN(001) electrodes with 3.7 more O per nm²", "series": ["Interstitial O, in a stack of monoclinic HfO₂(010) between TiN(001) electrodes with 3.7 more O per nm², by its depth"], "model": "The clean cell has 296 atoms and an area of 107 Å², with sides of 10.6 and 10.7 Å. It repeats the electrode and the oxide with no vacuum, so it's a shorted capacitor with two interfaces, whose outer planes of metal are 21.8 Å apart. The electrode is 5 atomic planes of rock-salt TiN(001). It's strained by +2.5% and −3.0% in the plane, to fit the oxide, which has r²SCAN's lattice. The oxide has 4 O atoms beyond its formula for each interface. From interface 1 to 2, its planes of 8 cations have 12, 16, 16, 16, 16, 16, 16 and 12 O atoms before, between and after them. The learned potential PET-MAD annealed its faces from 2200 K, with springs that kept the electrode whole and the layers from mixing. r²SCAN took the lowest of 3 such stacks, tried 14 local disturbances on it (none of the last round lowered it by over 0.06 eV), and relaxed its atoms and period. It is one model, and a real interface has many structures. ", "method": "Plane-wave PAW DFT, with waves that fade out about a cutoff of 510 eV and end at 561, a shifted 2×2×1 k-mesh and 0.2 eV of Gaussian smearing, extrapolated to none. The meta-GGA r²SCAN and the screened hybrid HSE06 each relaxed all the atoms, and the meta-GGA LAK is a single point on r²SCAN's structures. Each functional's last run had a search for lower electronic states, and a free spin unless a note says otherwise. A hybrid gives the oxide the widest gap of these, and is the least suited to the metal. The learned potential PET-MAD relaxed 28 starts at this site. r²SCAN relaxed 3 of the resulting forms, and then the lowest with its ions moved as for a higher and a lower charge. HSE06 began from r²SCAN's lowest, from any near rival of another charge, and with those moves if a level lay near the Fermi level. Before r²SCAN's lowest form was chosen, another learned potential relaxed 64 distortions of the best so far, and r²SCAN relaxed 1 of the new forms that it gave. The lattice is the clean stack's. Every formation energy includes r²SCAN's step to a 4×4×1 mesh, which is −0.03 eV. The oxide's band edges are its bulk's in the same functional, lined up by the potential at its inner atoms. The cell is neutral, so any charge on the defect comes from the electrodes, whose Fermi level sets it. Every value is for this cell's 9.4 × 10¹³ defects per cm², with no correction to a lone defect. Inside the oxide that density favours smaller charges, lowers a positive defect's levels and raises a negative one's. No value has vibrations or temperature.", "known_errors": "Against 10 measured barriers for electrons, in stacks with stoichiometric interfaces, HSE06 was 1.34 eV off on average (42% of their size), mostly too low. That failed our check, as it did no better between like cases than predicting no change. Against 8 measured barriers for electrons, in stacks with oxidised interfaces, HSE06 was 0.80 eV off on average (25% of their size), mostly too low. That failed our check, as it did no better between like cases than predicting no change. A defect's shift of the barrier had the measured sign in 9 of 9 cases in HSE06, as a median over sites, though 7 of those medians were under 0.1 eV. No formation energy or size of a shift was checked. Where this model's barriers differ from a real gate's, a defect inside the oxide can take another charge there, and its energy differs by about its charge times that. In r²SCAN, doubling the cell's area (at one k-point) lowered the formation energies of charged defects inside the oxide by 0.07 to 0.21 eV in HfO₂ (four cases, averaging 3.5% of their mean size) and by 0.4 to 0.5 eV in SiO₂ (three, 23%). It moved two in amorphous Al₂O₃ by −0.1 and +0.7 eV, the second of which had rebuilt the small cell's glass, and two at an interface by up to 0.06 eV. A harder search, from other random starts, agreed within 0.02 eV in 22 of 23 sampled cases, and lowered one O vacancy in a glass by 1.4 eV (23%). Both used only PET-MAD. Further starts from another learned potential lowered 5 of 50 cases by over 0.1 eV, by a median of 0.4 eV (19%) and up to 4.8, and the method says whether this case had those. No search annealed, so a lower form can still be missed, above all in a glass.", "notes": ["By a continuum model that is good to about a factor of two, with a charge of −2 its periodic copies raise the formation energy by roughly 0.2 eV, against a lone defect's between the same electrodes.", "Only places within 3 to 4 Å of one void were tried."], "conventions": "A formation energy exchanges atoms with O₂ molecules. Edges and peaks count from the Fermi level, and the near atoms' places from the defect, with z rising through the oxide from interface 1 to 2. The barrier runs from the Fermi level to the oxide's conduction edge, and HSE06's is for its own relaxed stack. The bands' shift fades towards a far electrode because the two are shorted. A peak is one in the density of Kohn–Sham states on the oxide's atoms near the defect, between −5 and +2.8 eV, and isn't a charge transition level. An orbital of both spins that lay wholly on those atoms would count as two states. The defect's charge state counts from the clean site, and is inferred from the count of electrons, the spin and the electrode's gain of Bader electrons, where those agree. Other charge states are given if they were found within 0.7 eV in r²SCAN, or 0.35 in HSE06. The electrode's gain is a tenth to four fifths of the charge, since the oxide's polarisation offsets part of it, and its outer layer can take part.", "formation_energy_eV": {"HSE06": -0.84, "LAK": -1.0, "r²SCAN": -0.97}, "inferred_charge_state": {"HSE06": "−2", "LAK": "−2", "r²SCAN": "−2"}, "electron_barrier_of_the_clean_interface_eV": {"HSE06": 1.87, "LAK": 1.81, "r²SCAN": 1.71}, "agreement_of_the_functionals": {"formation_energy": "the same sign in all, with a spread of 0.16 eV, or 17% of its mean size"}, "relaxed_structure": {"HSE06": {"bonds_angstrom": {"O297": {"Hf158": 2.1, "Hf182": 2.25, "Hf153": 2.27, "Hf178": 2.3}}, "new_bonds_between_host_atoms_angstrom": {"O174–Hf177": 2.22}, "broken_bonds_angstrom": {"O174–Hf178": 3.12}, "largest_move_of_a_host_atom_angstrom": {"within 5 Å": 1.41, "beyond": 0.23}, "near_atoms_angstrom": {"O297": [0.0, 0.0, 0.0], "Hf158": [-1.54, 1.27, -0.65], "Hf182": [-0.86, -1.13, 1.75], "Hf153": [1.71, -1.19, -0.89], "Hf178": [1.13, 1.39, 1.44], "O174": [-1.88, 0.59, 1.34], "O161": [2.37, 0.26, 0.3], "O165": [0.61, -2.41, 0.36], "O138": [0.81, -0.42, -2.5], "O186": [0.9, -0.3, 2.53], "O168": [-0.12, 2.7, 0.43], "O150": [-1.83, -0.11, -2.26], "O170": [-2.03, -2.21, 0.28], "O146": [-0.35, 2.46, -2.07], "O162": [-3.49, 0.44, -0.41], "O147": [0.32, -2.83, -2.24], "O171": [2.53, 2.77, 0.37]}}, "r²SCAN": {"bonds_angstrom": {"O297": {"Hf158": 2.1, "Hf182": 2.25, "Hf153": 2.27, "Hf178": 2.3}}, "new_bonds_between_host_atoms_angstrom": {"O174–Hf177": 2.23}, "broken_bonds_angstrom": {"O174–Hf178": 3.11}, "largest_move_of_a_host_atom_angstrom": {"within 5 Å": 1.41, "beyond": 0.23}}}, "other_minima_without_the_electronic_search": {"r²SCAN": [{"eV_higher": 2.63, "bonded_to": "two Hf and one O"}]}, "electrons": {"HSE06": {"oxide_edges_nearest_the_defect_in_the_clean_stack_eV": {"valence": -3.81, "conduction": 1.87}, "those_edges_as_the_layer_of_defects_shifts_them_eV": {"valence": -3.31, "conduction": 2.37}, "peaks_that_it_adds_in_that_gap": [{"eV": -3.07, "state": "filled", "states_on_the_near_atoms": 2.1, "mostly_on": ["O174", "O162", "O297"]}], "bader_electrons_gained_by_the_electrode": -0.84, "bader_charges": {"O297": -1.38, "Hf158": 2.76, "Hf182": 2.76, "Hf153": 2.78, "Hf178": 2.76}, "their_changes_from_the_clean_stack": {"Hf158": -0.01, "Hf182": -0.01, "Hf153": 0.01, "Hf178": -0.01}, "spin_on_the_near_atoms_muB": 0.0, "shift_of_the_oxide's_bands_eV_by_distance_from_that_interface": {"4 Å": 0.35, "9 Å": 0.55, "12 Å": 0.45, "15 Å": 0.3, "18 Å": 0.16}}, "LAK": {"oxide_edges_nearest_the_defect_in_the_clean_stack_eV": {"valence": -2.99, "conduction": 1.81}, "those_edges_as_the_layer_of_defects_shifts_them_eV": {"valence": -2.58, "conduction": 2.23}, "peaks_that_it_adds_in_that_gap": [{"eV": -2.19, "state": "filled", "states_on_the_near_atoms": 1.5, "mostly_on": ["O174", "O162"]}], "bader_electrons_gained_by_the_electrode": -0.87, "bader_charges": {"O297": -1.38, "Hf158": 2.76, "Hf182": 2.76, "Hf153": 2.78, "Hf178": 2.76}, "their_changes_from_the_clean_stack": {"Hf158": -0.01, "Hf182": -0.02, "Hf153": 0.01, "Hf178": -0.01}, "spin_on_the_near_atoms_muB": 0.0, "shift_of_the_oxide's_bands_eV_by_distance_from_that_interface": {"4 Å": 0.28, "9 Å": 0.47, "12 Å": 0.37, "15 Å": 0.22, "18 Å": 0.08}}, "r²SCAN": {"oxide_edges_nearest_the_defect_in_the_clean_stack_eV": {"valence": -2.87, "conduction": 1.71}, "those_edges_as_the_layer_of_defects_shifts_them_eV": {"valence": -2.48, "conduction": 2.11}, "peaks_that_it_adds_in_that_gap": [{"eV": -2.11, "state": "filled", "states_on_the_near_atoms": 1.5, "mostly_on": ["O174", "O162"]}], "bader_electrons_gained_by_the_electrode": -0.83, "bader_charges": {"O297": -1.35, "Hf158": 2.71, "Hf182": 2.71, "Hf153": 2.73, "Hf178": 2.71}, "their_changes_from_the_clean_stack": {"Hf158": -0.01, "Hf182": -0.01, "Hf153": 0.01, "Hf178": -0.01}, "spin_on_the_near_atoms_muB": 0.0, "shift_of_the_oxide's_bands_eV_by_distance_from_that_interface": {"4 Å": 0.26, "9 Å": 0.45, "12 Å": 0.35, "15 Å": 0.21, "18 Å": 0.07}}}, "run_times": ["search of the defect's forms with the learned potential PET-MAD (297 atoms): 396 s on 16 vCPUs (AMD EPYC).", "relaxation with r²SCAN (296 atoms): 136 s on 16 vCPUs (AMD EPYC).", "single point with r²SCAN, 2 runs (296 atoms): 256 to 672 s each on 32 vCPUs (AMD EPYC).", "relaxation with r²SCAN, 5 runs (297 atoms): 531 to 1,443 s each on 32 vCPUs (AMD EPYC, AMD EPYC 9755, Intel Xeon).", "relaxations with a learned potential, and not DFT (297 atoms): 18 s on one shared H100.", "relaxation with r²SCAN (297 atoms): 44 s on one H100.", "single point with r²SCAN, 2 runs (297 atoms): 19 to 54 s each on one H100.", "single point with HSE06, 2 runs (296 to 297 atoms): 221 to 236 s each on one H100.", "relaxation with HSE06, 2 runs (296 to 297 atoms): 43 to 49 s each on one H100.", "single point with HSE06 (296 atoms): 195 s on one H200.", "run in the DFT code that needed a larger machine (297 atoms): 2,993 s on 60 vCPUs (Intel Xeon).", "single point with LAK (296 atoms): 731 s on 32 vCPUs (AMD EPYC).", "single point with LAK (297 atoms): 56 s on one H100."]}